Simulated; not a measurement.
{"material": "amorphous SiO₂/largely crystalline HfO₂ with an oxide layer of 75% Ag and 25% Mg", "family": "dipole layers between amorphous silica and largely crystalline hafnia", "design": {"dopant": "Mg", "codopant": "Ag", "share": 75}, "added_cations_1e14_per_cm2": {"Ag": 5.44, "Mg": 1.81}, "method": "Learned potentials made this structure. NEP89 quenched the two films, and PET-MAD relaxed them, and then, with every mass set to 25 u, melted the middle of the stack at 5000 K, held it at 3200 K for 4.5 ps, cooled it to 1400 K in 9 ps and then to 100 K, and relaxed it. r²SCAN at 500 eV (PAW, Γ point, dipole correction) then relaxed it for up to 12 steps, towards 0.12 eV/Å. Atoms tagged 0 stayed where the potentials put them, and those tagged 2 moved as one body. The undoped stacks' and crystalline oxides' values were calculated beforehand in the DFT code, with the same PAW files. A threshold shift is the vacuum step of a blank, which is the same stack with a layer of HfO₂, less this stack's.", "check_against_measurements": "This method missed its check: for six elements, differences between mean shifts were 0.32 V off, where 0.25 was allowed and predicting no change gives 0.44. That supports a large change's direction, and not its size. The other quantities are unchecked. No measured shift was compared for Ag.", "limits": "There is no silicon channel, gate metal or fixed charge, and the layer was put at the interface by hand. The potentials have no explicit long-range electrostatics. PET-MAD's energies favour large dipoles more than r²SCAN's do, so it probably exaggerates differences between layers. The slab's free faces can set its gap. The melt's height is fixed by an assumed volume for each oxide, which the added thickness mostly repeats.", "note": "This is one small glass. Its step scatters from glass to glass by 0.6 to 1.2 V, depending on the layer, so only the mean of many is a prediction. A state's shares are as the DFT code divides it among the atoms, and another division would give other shares.", "zero_of_the_shifts": "The blank only adds HfO₂ to HfO₂, which should shift nothing, yet its vacuum step lies 0.26 ± 0.05 V from that of the stack with no layer, for an unknown cause. So the zero of these shifts is unsure by about that much, and those from the blank were mostly more negative than the measured ones.", "threshold_shift_of_all_cells_V": {"mean": -0.831, "standard_error": 0.078, "cells": 123, "mean_from_the_stack_with_no_layer": -0.569}, "r2SCAN": {"vacuum_step_hafnia_less_silica_eV": 1.189, "slab_gap_eV": 2.422, "highest_filled_state_shares": {"Si": 0.0, "O": 0.92, "Hf": 0.04, "Ag": 0.04, "Mg": 0.0}, "lowest_empty_state_shares": {"Si": 0.1, "O": 0.53, "Hf": 0.01, "Ag": 0.36, "Mg": 0.0}, "threshold_shift_V": -2.562, "largest_force_left_eV_per_angstrom": 0.113, "dopants": {"Ag": {"effective_coordination_number": 2.83, "oxygen_bond_angstrom": 2.276, "share_of_its_oxygens_on_Si": 0.6, "share_of_its_oxygens_on_Hf": 0.67}, "Mg": {"effective_coordination_number": 4.23, "oxygen_bond_angstrom": 2.013, "share_of_its_oxygens_on_Si": 0.44, "share_of_its_oxygens_on_Hf": 0.89}}, "Si_O_Si_bridges": 42, "oxygens_on_one_Si": 12, "O_O_bonds": 0}, "structure_from_the_learned_potentials": {"cell_angstrom": [10.5, 10.5, 28.0], "elements": "Si Si Si O Si O Si O O O O Si Si Si Si O O Si O Si Si O O Si O Si O O Si O O Si O Si O Si Si O Si Si Si O O O O O O O O Si O O O O Si O O O O O O O O O O O O O O O O O O Hf Hf O O O O O O O O O Hf O O O O O O O O Hf O O O Hf O Hf O O Hf O Hf Hf Hf O O O Hf O O Hf Hf O O Hf O O Hf Hf O O O Hf Hf O O Hf Hf O Hf O O O O Hf Hf O O Hf O O O Ag Ag Ag Mg Mg O Ag Ag O O O Ag", "tags": "1011110001110111010111011010011010000100011100000101010010010000010101112111121121112221222121112212112211222222221122221121211112112121121212211111111111111", "positions_angstrom": [[5.349, 7.139, 12.962], [4.583, 10.281, 5.966], [4.454, 6.176, 10.316], [0.82, 1.754, 10.764], [10.165, 8.826, 11.979], [8.146, 3.945, 9.955], [7.96, 3.932, 8.352], [3.571, 0.845, 5.208], [2.392, 4.998, 7.47], [3.436, 2.565, 11.101], [5.673, 6.878, 9.488], [7.698, 7.722, 11.242], [2.43, 1.911, 5.725], [2.376, 1.319, 10.966], [4.804, 3.023, 10.332], [2.952, 0.599, 9.615], [4.439, 0.126, 7.569], [0.808, 5.928, 15.999], [9.932, 1.533, 7.224], [7.616, 3.262, 11.349], [9.796, 1.195, 10.988], [4.222, 6.867, 11.755], [4.771, 2.489, 8.747], [2.388, 0.571, 13.816], [4.812, 4.623, 10.39], [3.667, 1.329, 8.371], [3.076, 6.462, 9.575], [2.744, 3.464, 5.297], [8.448, 7.494, 6.523], [8.841, 7.989, 12.376], [2.506, 0.293, 12.194], [3.612, 7.319, 6.253], [1.703, 5.284, 17.21], [7.721, 10.218, 5.784], [0.664, 5.128, 5.604], [2.115, 6.365, 8.302], [6.062, 6.389, 7.992], [8.805, 2.216, 11.749], [2.249, 4.91, 5.845], [8.604, 1.15, 8.078], [9.87, 1.815, 5.621], [1.96, 6.817, 15.216], [0.054, 8.416, 10.406], [8.506, 6.894, 10.042], [9.361, 3.34, 5.283], [0.924, 1.578, 5.156], [7.606, 2.42, 7.893], [9.434, 7.773, 7.801], [8.337, 8.736, 5.482], [9.904, 7.362, 9.309], [4.711, 6.505, 7.131], [6.185, 2.486, 10.997], [7.852, 10.403, 7.397], [9.822, 10.403, 11.925], [9.651, 4.77, 6.027], [9.295, 4.494, 7.599], [0.628, 6.346, 8.962], [6.132, 10.405, 5.439], [3.072, 6.178, 5.197], [7.378, 4.231, 12.581], [4.128, 8.732, 5.667], [7.008, 7.414, 7.217], [8.808, 6.131, 5.692], [6.715, 4.896, 7.981], [2.352, 7.602, 7.263], [0.646, 8.54, 13.195], [8.712, 0.802, 5.041], [1.067, 1.465, 14.042], [2.51, 1.845, 7.352], [9.082, 0.845, 9.568], [7.078, 9.138, 10.838], [0.197, 4.728, 15.028], [8.732, 1.658, 22.886], [3.726, 2.419, 15.997], [0.628, 10.434, 18.49], [6.681, 6.812, 12.113], [6.321, 10.472, 15.107], [8.702, 3.409, 20.931], [0.056, 9.741, 16.689], [4.144, 0.374, 16.876], [1.048, 8.644, 22.959], [4.877, 8.723, 19.201], [3.438, 4.076, 14.988], [10.452, 4.712, 19.275], [4.856, 5.147, 21.415], [8.736, 8.651, 22.895], [8.699, 10.398, 20.939], [5.768, 2.686, 16.362], [5.976, 3.4, 21.119], [3.486, 1.651, 22.897], [8.705, 6.909, 20.93], [4.93, 1.641, 19.312], [0.732, 6.903, 21.13], [1.555, 3.359, 18.295], [2.52, 9.678, 14.681], [4.957, 5.296, 19.357], [3.488, 8.642, 22.886], [7.446, 6.9, 22.512], [1.728, 2.293, 16.448], [10.112, 5.155, 21.417], [2.175, 9.238, 18.601], [5.174, 5.385, 16.945], [7.441, 3.404, 22.512], [3.453, 6.88, 20.937], [5.549, 6.96, 18.244], [3.76, 10.488, 18.833], [10.112, 8.65, 21.428], [3.447, 10.404, 20.941], [3.448, 3.391, 20.932], [3.486, 5.138, 22.892], [10.113, 1.652, 21.424], [1.045, 1.653, 22.954], [1.043, 5.152, 22.949], [7.444, 10.402, 22.52], [4.53, 9.564, 15.346], [8.742, 1.912, 15.31], [0.724, 3.402, 21.133], [2.197, 10.398, 22.529], [6.297, 8.648, 22.943], [0.726, 10.4, 21.146], [5.587, 3.557, 18.399], [3.84, 5.889, 15.618], [6.291, 5.151, 22.941], [10.174, 7.066, 16.314], [8.733, 5.159, 22.882], [8.868, 3.519, 18.814], [7.269, 1.196, 16.365], [9.826, 1.497, 19.303], [7.345, 2.065, 18.302], [2.196, 6.894, 22.522], [9.038, 8.384, 17.503], [7.379, 7.4, 17.827], [4.856, 1.652, 21.421], [7.331, 4.61, 18.42], [6.294, 1.657, 22.944], [7.95, 10.115, 17.481], [3.8, 1.214, 14.312], [4.864, 8.646, 21.419], [0.074, 2.674, 15.356], [5.971, 10.401, 21.135], [2.026, 1.385, 18.87], [2.196, 3.398, 22.52], [5.978, 6.896, 21.121], [5.066, 8.595, 13.55], [5.108, 6.047, 14.094], [2.434, 7.809, 12.405], [2.179, 6.871, 18.964], [6.225, 3.848, 14.452], [0.936, 8.619, 15.209], [7.946, 0.466, 19.255], [4.543, 7.876, 16.463], [9.006, 4.894, 13.727], [5.938, 9.708, 9.142], [10.172, 3.189, 17.278], [9.94, 8.85, 19.191], [3.545, 3.399, 17.824], [6.919, 10.244, 12.899]]}, "structure_after_r2SCAN": {"cell_angstrom": [10.5, 10.5, 28.0], "elements": "Si Si Si O Si O Si O O O O Si Si Si Si O O Si O Si Si O O Si O Si O O Si O O Si O Si O Si Si O Si Si Si O O O O O O O O Si O O O O Si O O O O O O O O O O O O O O O O O O Hf Hf O O O O O O O O O Hf O O O O O O O O Hf O O O Hf O Hf O O Hf O Hf Hf Hf O O O Hf O O Hf Hf O O Hf O O Hf Hf O O O Hf Hf O O Hf Hf O Hf O O O O Hf Hf O O Hf O O O Ag Ag Ag Mg Mg O Ag Ag O O O Ag", "tags": "1011110001110111010111011010011010000100011100000101010010010000010101112111121121112221222121112212112211222222221122221121211112112121121212211111111111111", "positions_angstrom": [[5.461, 7.085, 12.914], [4.583, 10.281, 5.966], [4.459, 6.156, 10.311], [0.904, 1.698, 10.792], [10.223, 8.812, 11.975], [8.199, 3.957, 9.938], [7.96, 3.932, 8.352], [3.571, 0.845, 5.208], [2.392, 4.998, 7.47], [3.504, 2.504, 11.111], [5.658, 6.882, 9.472], [7.756, 7.723, 11.193], [2.43, 1.911, 5.725], [2.46, 1.245, 10.984], [4.848, 3.008, 10.34], [2.97, 0.563, 9.588], [4.439, 0.126, 7.569], [1.189, 5.81, 15.822], [9.932, 1.533, 7.224], [7.701, 3.283, 11.344], [9.863, 1.175, 10.978], [4.267, 6.787, 11.771], [4.771, 2.489, 8.747], [2.709, 0.426, 13.76], [4.814, 4.605, 10.34], [3.667, 1.329, 8.371], [3.079, 6.453, 9.571], [2.744, 3.464, 5.297], [8.448, 7.494, 6.523], [8.878, 7.997, 12.341], [2.715, 0.153, 12.126], [3.612, 7.319, 6.253], [2.187, 5.163, 16.961], [7.721, 10.218, 5.784], [0.664, 5.128, 5.604], [2.115, 6.365, 8.302], [6.062, 6.389, 7.992], [8.881, 2.218, 11.71], [2.249, 4.91, 5.845], [8.604, 1.15, 8.078], [9.87, 1.815, 5.621], [2.299, 6.705, 14.997], [0.086, 8.412, 10.384], [8.55, 6.863, 10.014], [9.361, 3.34, 5.283], [0.924, 1.578, 5.156], [7.606, 2.42, 7.893], [9.434, 7.773, 7.801], [8.337, 8.736, 5.482], [9.928, 7.363, 9.302], [4.711, 6.505, 7.131], [6.256, 2.53, 10.989], [7.852, 10.403, 7.397], [9.876, 10.387, 11.914], [9.651, 4.77, 6.027], [9.295, 4.494, 7.599], [0.628, 6.331, 8.936], [6.132, 10.405, 5.439], [3.072, 6.178, 5.197], [7.559, 4.275, 12.566], [4.128, 8.732, 5.667], [7.008, 7.414, 7.217], [8.808, 6.131, 5.692], [6.715, 4.896, 7.981], [2.352, 7.602, 7.263], [0.711, 8.518, 13.179], [8.712, 0.802, 5.041], [1.4, 1.341, 13.967], [2.51, 1.845, 7.352], [9.135, 0.844, 9.551], [7.168, 9.143, 10.743], [0.536, 4.6, 14.886], [9.279, 1.51, 22.8], [4.152, 2.258, 15.92], [1.117, 10.282, 18.438], [6.73, 6.771, 11.973], [6.663, 10.298, 15.089], [9.249, 3.261, 20.845], [0.487, 9.61, 16.655], [4.523, 0.239, 16.783], [1.594, 8.496, 22.873], [5.402, 8.596, 19.108], [3.941, 3.91, 14.886], [10.995, 4.552, 19.167], [5.403, 4.998, 21.33], [9.282, 8.503, 22.809], [9.246, 10.25, 20.853], [6.2, 2.511, 16.318], [6.523, 3.252, 21.033], [4.033, 1.503, 22.812], [9.252, 6.761, 20.844], [5.436, 1.488, 19.205], [1.279, 6.755, 21.044], [2.018, 3.188, 18.207], [2.822, 9.531, 14.611], [5.45, 5.142, 19.265], [4.035, 8.494, 22.8], [7.993, 6.752, 22.426], [2.16, 2.173, 16.339], [10.659, 5.007, 21.331], [2.67, 9.094, 18.536], [5.652, 5.255, 16.838], [7.987, 3.256, 22.426], [4.0, 6.732, 20.852], [6.013, 6.805, 18.172], [4.259, 10.333, 18.763], [10.659, 8.502, 21.343], [3.993, 10.255, 20.855], [3.994, 3.243, 20.846], [4.032, 4.99, 22.806], [10.66, 1.504, 21.338], [1.592, 1.505, 22.868], [1.59, 5.004, 22.864], [7.99, 10.254, 22.434], [4.852, 9.394, 15.304], [9.142, 1.75, 15.241], [1.271, 3.254, 21.047], [2.744, 10.25, 22.443], [6.844, 8.5, 22.857], [1.272, 10.252, 21.06], [6.058, 3.399, 18.325], [4.134, 5.694, 15.681], [6.838, 5.003, 22.855], [10.57, 6.928, 16.217], [9.28, 5.011, 22.796], [9.349, 3.381, 18.739], [7.688, 1.023, 16.31], [10.337, 1.353, 19.206], [7.85, 1.919, 18.22], [2.742, 6.746, 22.436], [9.485, 8.239, 17.462], [7.837, 7.247, 17.752], [5.402, 1.504, 21.336], [7.809, 4.455, 18.332], [6.84, 1.509, 22.859], [8.392, 9.953, 17.416], [4.131, 1.066, 14.208], [5.41, 8.498, 21.333], [0.456, 2.554, 15.286], [6.518, 10.253, 21.049], [2.52, 1.25, 18.774], [2.743, 3.25, 22.434], [6.525, 6.748, 21.035], [5.262, 8.582, 13.419], [5.304, 6.036, 14.076], [2.461, 7.598, 12.506], [2.643, 6.748, 18.904], [6.597, 3.881, 14.537], [1.231, 8.514, 15.147], [8.451, 0.326, 19.188], [4.883, 7.725, 16.418], [9.257, 4.765, 13.71], [5.867, 9.706, 9.196], [10.612, 3.07, 17.182], [10.425, 8.691, 19.122], [3.993, 3.301, 17.72], [7.064, 10.245, 12.855]]}, "run_times": ["melt and quench of 2 cells with the learned potential PET-MAD, 64 runs (157 atoms): 2,581 to 6,597 s each on 4 vCPUs (AMD EPYC, Intel Xeon).", "r²SCAN relaxation, 125 runs (157 atoms): 120 to 1,118 s each on 16 vCPUs (AMD EPYC, Intel Xeon).", "HSE06 single point, 4 runs (157 atoms): 373 to 488 s each on 16 vCPUs (AMD EPYC)."]}